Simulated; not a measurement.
{"formula": "Tl", "space_group": "P6_3/mmc", "property": "relaxed structure and ground state", "method": {"name": "AM05", "program": "VASP 6.6.1", "in_general": "The crystal is relaxed with density functional theory in VASP, a plane-wave PAW code, using AM05, a GGA functional, with spin. DFT starts from a learned potential's guess (PET-MAD or PET-OMat) where that lies near the starting structure, and from the starting structure too where the guess goes far. A few collinear magnetic orders are tried wherever a moment survives, and the relaxation keeps the starting symmetry unless such an order lowers it. All this is at 0 K, for perfectly ordered crystals, without zero-point energy, spin–orbit coupling, a Hubbard U or long-range dispersion forces. VASP gives the energies, forces and stresses, and our own optimiser moves the atoms and the cell, with the stress corrected for the finite cutoff."}, "structure": {"cell": {"a": 3.484, "c": 5.522}, "sites": [["Tl", "2c", "1/3", "2/3", 0.25]], "relaxed_in": "AM05", "starting_structure": "a measured one from the Crystallography Open Database", "before_relaxation": {"space_group": "P6_3/mmc", "cell": {"a": 3.456, "c": 5.525}, "sites": [["Tl", "2c", "1/3", "2/3", 0.25]]}}, "values": {"volume_Å3_per_atom": 29.03, "density_g_per_cm3": 11.69, "formation_energy_eV_per_atom": 0.0, "band_gap_eV": 0.0, "magnetic_order": "none"}, "measured": ["Measured at 297 K: a = 3.456 Å and c = 5.525 Å (Wyckoff, Crystal Structures, volume 1, 1963; COD 9008519). The relaxed volume is 1.6% larger."], "notes_on_the_results": {"notes": ["Relaxed Tl: space group P6_3/mmc, 2 atoms in the primitive cell, 29.03 Å³ per atom, 11.69 g/cm³", "Neighbours: Tl has 12 Tl (6 at 3.42 and 6 at 3.48 Å) [anticuboctahedron].", "Formation energy: 0.000 eV per atom, from hcp Tl (space group P6_3/mmc).", "Magnetism: no moments survive from a start with parallel spins.", "Band gap (AM05): none, so it is a metal. The density of states at the Fermi level, averaged over about 0.1 eV, is 0.39 per eV per atom."]}, "run_times": {"this_calculation": ["VASP, AM05 single point (2 atoms, 108 k-points, spin-polarised, light settings): 9 s on 16 vCPUs (Intel Xeon).", "The learned potential PET-OMat, finite-difference Hessian to precondition DFT's relaxation, 2 runs (2 atoms): 9 to 12 s each on 4 vCPUs (AMD EPYC).", "VASP, AM05 relaxation, 2 runs (2 atoms, 5 steps): 76 s (1,008 k-points) and 1.7 min (2,250 k-points) on 16 vCPUs (AMD EPYC).", "VASP, AM05 single point with band energies (2 atoms, 847 k-points, bands at 174 k-points): 36 s on 16 vCPUs (AMD EPYC).", "Together these used 61 vCPU-minutes."]}}